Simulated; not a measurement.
{"subject": "Diffusion of one Zr adatom on bare monoclinic ZrO₂(-111)", "series": ["Adatoms on bare monoclinic ZrO₂(-111), in which the adatom changes", "Zr adatoms on bare faces of compounds and semiconductors, in which the substrate changes"], "substrate": "The cell has Zr₃₆O₇₂ and one adatom, in 11.97 × 12.18 Å at 114°, and is 24.3 Å high. The slab was cut from the bulk crystal, with 3 trilayers, of which the lowest is held. Its back is bare. Its lattice constants are r²SCAN+rVV10's. The clean slab was relaxed in each semilocal method, also from one random shake, which found nothing lower by over 0.02 eV.", "method": {"r²SCAN+rVV10": "Plane-wave PAW in the DFT code, with a cutoff of 570 eV (the middle of a smooth one), 2 × 2 k-points centred on Γ, Gaussian smearing of 0.01 eV extrapolated to zero, and a dipole correction. Spin is collinear, with a free moment. Each site and saddle is converged to 0.03 eV/Å on DFT's own forces, and each saddle's DFT curvature along its path is negative or nearly zero, unless a doubt says otherwise. Forces had an SCF tolerance of 1e-6 eV an atom, which is looser than the default. Each energy had the default, and the program's search for lower electronic states.", "rev-vdW-DF2": "Converged in the same way in the same cell, with a cutoff of 510 eV. Its points began at r²SCAN+rVV10's, and it had no search of its own for other sites or paths.", "PBEsol": "Converged in the same way in the same cell, with a cutoff of 510 eV. Its points began at r²SCAN+rVV10's, and it had no search of its own for other sites or paths.", "HSE06+D3(BJ)": "Single points on r²SCAN+rVV10's structures, at 510 eV, with the search for lower electronic states. D3 has its published weights, under which its coefficients can jump along a path, so the barriers are HSE06's without it. Only each route's highest saddle was repeated.", "search": "The learned potential PET-MAD-S v1.6.0, corrected to this case's 297 r²SCAN+rVV10 points, proposed the structures. From 30 unlike places it found 20 sites and traced 64 paths between sites. Exchange with the surface's atoms isn't covered. Every energy here is DFT's, but which sites a saddle joins, and the stability of each point in other directions, rest on that corrected potential. Routes that stop at a minimum beneath the surface weren't sought.", "left_out": "The energies have no zero-point or thermal part, and no spin–orbit coupling. The cell is neutral, and the surface has no defects but those named."}, "known_errors": ["Against 87 measured barriers on flat faces, mostly of metals, r²SCAN+rVV10's median error is 26% (0.08 eV), more often too high than too low, which misses our mark of 20%. Between cases that share an adatom or a substrate and differ by over 0.1 eV, it has the right order in 169 of 186 pairs, with a mean error of 47% of the mean difference. The measurements have errors too, and those of different laboratories sometimes differ severalfold. Only 9 of them aren't on metals (Ge(001), Si(001), TiO2(110), graphene), and there the median error is 31% (0.09 eV), or 26% in PBEsol.", "Against 26 measured adsorption energies of metal atoms, nearly all on metals, r²SCAN+rVV10's median error is 26% (0.53 eV; always guessing the measured median gives 15%), and it binds too strongly in 21. That misses our mark of 10%.", "A harder search from other starts, begun on another potential, was made for 19 random cases of this sort (4 slower ones, on the less symmetric faces above all, had not ended, and may do worse). It changed 1 of 18 barriers by over 0.03 eV (+0.12 eV), and 3 more had a value in only one of the searches. Rearranged structures are only met by chance, and it met one over 0.1 eV below the usual search's lowest in 4 of those cases. In one its lowest site was 0.1 eV (3%) lower.", "Thicker or wider slabs of this sort weren't tried with an adatom."], "meanings": "An adsorption energy is from the clean slab and the free atom, and is negative where the atom binds. A barrier for hopping is the highest saddle on the lowest route that was found from the adatom's lowest site to a copy of it, less that site's energy. A structure counts as rearranged, and not as a site, if an atom of the slab has left its place, or if the adatom lies over 2 Å below where it would touch the slab from above (by covalent radii).", "doubts": ["Some of these results are doubtful; see the notes after them."], "energies_eV": {"barrier for hopping, in the easiest direction": {"r²SCAN+rVV10": 1.559, "HSE06": 1.655}, "barrier for hopping, in any other direction": {"r²SCAN+rVV10": 1.602, "HSE06": 1.678}, "adsorption energy": {"r²SCAN+rVV10": -3.818, "HSE06+D3(BJ)": -4.089}, "adsorption energy in the rearranged structure": {"r²SCAN+rVV10": -4.014}}, "not_found": ["rev-vdW-DF2 lacks a value where it didn't converge on such a point near the leading method's.", "rev-vdW-DF2 lacks a value where a point relaxed away to another place.", "PBEsol lacks a value where a point relaxed away to another place."], "agreement_between_methods": ["The barrier for hopping spans 0.096 eV among these 2 methods, or 6% of their mean size.", "The adsorption energy spans 0.271 eV among these 2 methods, or 7% of their mean size.", "They agree on the sign of each energy that more than one of them gives."], "routes_in_r²SCAN+rVV10": {"barrier for hopping, in the easiest direction": "On the corrected potential the route has 12 moves, of 0.6, 1.5, 1.4, 0.9, 1.2, 0.9, 0.4, 0.6, 3.5, 2.7, 0.2 and 0.6 Å, and advances by (6.3, 3.7) Å. A move of under 0.3 Å is the surface's own rearrangement, such as a dimer's flip.", "barrier for hopping, in any other direction": "On the corrected potential the route has 6 moves, of 0.6, 0.2, 2.8, 3.8, 1.5 and 0.6 Å, and advances by (0.6, 7.4) Å. A move of under 0.3 Å is the surface's own rearrangement, such as a dimer's flip."}, "sites_and_saddles_in_r²SCAN+rVV10": {"lowest site": {"nearest_neighbours_A": "1 O at 2.04, 1 O at 2.08, 1 O at 2.41, 2 Zr at 2.87, 1 Zr at 3.44", "height_over_the_clean_slab's_outermost_atom_A": 0.66, "most_displaced_atom_of_the_slab": "O, by 1.34 Å, with its neighbours 1 Zr at 2.04, 1 Zr at 2.14, 1 Zr at 2.29 Å", "adatom's_Bader_charge_e": 1.06, "adatom's_Hirshfeld_moment_muB": 1.09, "cell's_moment_muB": 2.0, "highest_filled_and_lowest_empty_level_at_the_sampled_k_points_from_the_vacuum_eV": {"r²SCAN+rVV10": [-3.47, -2.77], "HSE06+D3(BJ)": [-3.63, -2.38]}, "atoms_around_the_adatom_A": "Zr 0.00 0.00 0.00; O -1.57 1.24 -0.37; O 1.53 1.27 -0.59; O 1.46 -1.26 -1.45; Zr -0.62 -2.13 -1.81; Zr -0.02 2.35 -1.64; Zr 2.67 0.41 -2.13; O 1.00 1.38 -3.15; Zr -2.98 0.67 -1.89; O -2.58 -1.35 -2.49; O -1.79 2.20 -2.82; O 0.71 -3.73 -1.65; O -1.85 -3.58 -1.05"}, "saddle of the hop in the easiest direction": {"energy_over_the_lowest_site_eV": 1.559, "nearest_neighbours_A": "1 O at 1.97, 1 O at 2.68, 1 Zr at 2.82, 1 Zr at 3.00", "height_over_the_clean_slab's_outermost_atom_A": 0.99, "most_displaced_atom_of_the_slab": "O, by 0.52 Å", "adatom's_Bader_charge_e": 0.77, "adatom's_Hirshfeld_moment_muB": -0.01, "highest_filled_and_lowest_empty_level_at_the_sampled_k_points_from_the_vacuum_eV": {"r²SCAN+rVV10": [-4.02, -2.6], "HSE06+D3(BJ)": [-4.15, -2.2]}, "adatom's_rough_share_of_the_motion_along_the_path": 0.65, "atoms_around_the_adatom_A": "Zr 0.00 0.00 0.00; O 0.18 -1.66 -1.05; O 0.43 2.30 -1.30; Zr 1.80 0.68 -2.06; Zr -1.59 -1.02 -2.33; O -0.18 0.44 -3.13; O 3.17 -0.38 -1.07; Zr -1.43 2.34 -2.41; O -2.77 0.79 -2.60; O 2.97 2.31 -1.71; O -2.56 3.11 -0.98; O -3.47 -1.51 -1.80"}, "saddle of the hop in another direction": {"energy_over_the_lowest_site_eV": 1.602, "nearest_neighbours_A": "1 O at 2.12, 1 O at 2.31, 1 Zr at 2.80, 1 Zr at 2.97", "height_over_the_clean_slab's_outermost_atom_A": 0.88, "most_displaced_atom_of_the_slab": "O, by 0.43 Å", "adatom's_Bader_charge_e": 0.71, "adatom's_Hirshfeld_moment_muB": 1.26, "cell's_moment_muB": 2.0, "highest_filled_and_lowest_empty_level_at_the_sampled_k_points_from_the_vacuum_eV": {"r²SCAN+rVV10": [-3.63, -2.58], "HSE06+D3(BJ)": [-3.8, -2.26]}, "adatom's_rough_share_of_the_motion_along_the_path": 0.68, "atoms_around_the_adatom_A": "Zr 0.00 0.00 0.00; O -0.50 -0.65 -1.96; O 0.36 1.61 -1.62; Zr 1.62 -0.15 -2.28; Zr -1.79 1.22 -2.04; O -0.20 -3.08 -0.84; O -2.92 -0.40 -1.37; Zr -1.80 -2.32 -1.79; O 3.53 -0.56 -1.52; O 1.92 -2.15 -2.83"}, "other site 1": {"energy_over_the_lowest_site_eV": 0.297, "nearest_neighbours_A": "1 O at 2.04, 1 O at 2.08, 1 O at 2.44, 1 Zr at 2.84, 1 Zr at 3.03, 1 Zr at 3.11", "height_over_the_clean_slab's_outermost_atom_A": 0.77, "most_displaced_atom_of_the_slab": "O, by 1.27 Å, with its neighbours 1 Zr at 2.03, 1 Zr at 2.04 Å", "adatom's_Bader_charge_e": 0.96, "adatom's_Hirshfeld_moment_muB": 0.12, "highest_filled_and_lowest_empty_level_at_the_sampled_k_points_from_the_vacuum_eV": {"r²SCAN+rVV10": [-3.47, -2.48]}, "atoms_around_the_adatom_A": "Zr 0.00 0.00 0.00; O -0.22 -1.89 -0.75; O 0.06 1.96 -0.70; O -0.08 -0.10 -2.44; Zr -2.04 -0.65 -1.87; Zr 1.37 1.41 -2.31; Zr 1.27 -1.88 -2.12; O -2.66 1.43 -1.29; O 3.21 1.43 -1.24; Zr -1.41 3.19 -1.71; O 2.51 -0.38 -2.97; O -3.01 -2.43 -1.34; O -0.37 2.58 -3.26"}, "rearranged structure": {"energy_over_the_lowest_site_eV": -0.196, "nearest_neighbours_A": "1 O at 1.97, 1 O at 2.11, 1 Zr at 2.87, 1 Zr at 3.16, 1 O at 3.26, 1 Zr at 3.39", "height_over_the_clean_slab's_outermost_atom_A": 0.88, "most_displaced_atom_of_the_slab": "O, by 1.74 Å, with its neighbours 2 Zr at 1.97 Å", "adatom's_Bader_charge_e": 0.94, "adatom's_Hirshfeld_moment_muB": 0.1, "highest_filled_and_lowest_empty_level_at_the_sampled_k_points_from_the_vacuum_eV": {"r²SCAN+rVV10": [-4.04, -2.85]}, "atoms_around_the_adatom_A": "Zr 0.00 0.00 0.00; O -1.94 0.26 -0.22; O 1.79 0.75 -0.83; Zr 0.49 2.02 -1.97; Zr -0.09 -2.43 -2.02; O 1.93 -1.70 -2.01; Zr -2.68 0.28 -2.05; O -1.39 1.77 -2.95; O -2.08 -1.69 -2.70; O 1.50 1.02 -3.41; Zr 3.09 -0.02 -2.35; O -0.65 3.77 -1.39"}}, "clean_surface": {"band_edges_on_a_Γ_centred_2x2_mesh_from_the_vacuum_eV": {"r²SCAN+rVV10": [-6.85, -2.73], "HSE06+D3(BJ)": [-7.54, -2.34]}, "the_same_at_the_k_points_of_the_adatom's_runs,_which_can_miss_the_edges": {"r²SCAN+rVV10": [-6.85, -2.73], "HSE06+D3(BJ)": [-7.54, -2.34]}}, "free_atom": {"moment_muB": {"r²SCAN+rVV10": 4.0, "rev-vdW-DF2": 2.0, "PBEsol": 4.0, "HSE06+D3(BJ)": 4.0}, "note": "Each is that method's lowest state, while the real atom has 2 unpaired electrons (by ASE's table)."}, "notes_on_the_results": {"doubts": ["The search in r²SCAN+rVV10 ended with a site or path that DFT hadn't converged and that might change a barrier.", "r²SCAN+rVV10 converged on a lower saddle than the one given, which the search's last paths don't include, so it may have missed a lower route.", "The search met a structure in which the atom has gone beneath the surface, or displaced or reacted with its atoms, and which is 0.20 eV lower in r²SCAN+rVV10. So any barriers are those of a metastable adatom, and the barrier to that structure, which wasn't calculated, may be lower.", "In r²SCAN+rVV10 a path between sites that is lower than the hop leads down into a rearranged structure, on the corrected potential. It wasn't counted as a hop, so the atom may well sink or react before it hops, and no rates are given.", "In r²SCAN+rVV10 and HSE06+D3(BJ) the spin differs between a site and its saddle. The barrier assumes that it changes freely, and a crossing of the two states elsewhere on the path could lie higher."]}, "run_times": ["r²SCAN+rVV10 relaxation of a clean slab (108 atoms): 218 s on 16 vCPUs (AMD EPYC).", "search for sites and paths on the learned potential PET-MAD-S v1.6.0 (109 atoms): 6,351 s on 16 vCPUs (Intel Xeon).", "r²SCAN+rVV10 single points that steer the search in the DFT code, 35 runs (109 atoms): 436 to 1,853 s each on 16 vCPUs (AMD EPYC, AMD EPYC 9755, Intel Xeon, Intel Xeon 6975P-C, Intel Xeon Platinum 8259CL).", "search for sites and paths on the learned potential PET-MAD-S v1.6.0, corrected to the DFT points so far, 12 runs (109 atoms): 7,202 to 15,263 s each on 16 vCPUs (AMD EPYC, Intel Xeon).", "r²SCAN+rVV10 points that settle a minimum, and its search for lower states, in the DFT code, 2 runs (109 atoms): 1,264 to 1,825 s each on 16 vCPUs (AMD EPYC).", "r²SCAN+rVV10 points that settle a saddle, and its search for lower states, in the DFT code, 2 runs (109 atoms): 2,041 to 4,219 s each on 16 vCPUs (AMD EPYC).", "r²SCAN+rVV10 single points that steer the search in the DFT code, 21 runs (109 atoms): 17 to 48 s each on one H100.", "r²SCAN+rVV10 points that settle a saddle, and its search for lower states, in the DFT code, 22 runs (109 atoms): 57 to 436 s each on one H100.", "r²SCAN+rVV10 points that settle a minimum, and its search for lower states, in the DFT code, 2 runs (109 atoms): 64 to 147 s each on one H100.", "r²SCAN+rVV10 single point of a clean slab, with the search for lower states, in the DFT code (108 atoms): 150 s on 16 vCPUs (AMD EPYC).", "r²SCAN+rVV10 states of a free atom in the DFT code (1 atoms): 752 s on 8 vCPUs (AMD EPYC).", "r²SCAN+rVV10 single point of a clean slab, for its band edges, in the DFT code (108 atoms): 8 s on one H200.", "r²SCAN+rVV10 single points for the adatom's vibrations in the DFT code, 3 runs (109 atoms): 32 to 40 s each on one H100.", "rev-vdW-DF2 relaxation of a clean slab, 2 runs (108 atoms): 67 to 206 s each on 16 vCPUs (AMD EPYC).", "rev-vdW-DF2 single point of a clean slab, with the search for lower states, in the DFT code (108 atoms): 173 s on 16 vCPUs (AMD EPYC).", "rev-vdW-DF2 states of a free atom in the DFT code (1 atoms): 83 s on 8 vCPUs (AMD EPYC).", "rev-vdW-DF2 points that settle a minimum, and its search for lower states, in the DFT code, 2 runs (109 atoms): 48 to 78 s each on one H100.", "rev-vdW-DF2 points that settle a saddle, and its search for lower states, in the DFT code, 3 runs (109 atoms): 61 to 116 s each on one H100.", "PBEsol relaxation of a clean slab, 2 runs (108 atoms): 64 to 181 s each on 16 vCPUs (AMD EPYC).", "PBEsol single point of a clean slab, with the search for lower states, in the DFT code (108 atoms): 227 s on 16 vCPUs (Intel Xeon).", "PBEsol states of a free atom in the DFT code (1 atoms): 55 s on 8 vCPUs (AMD EPYC).", "PBEsol points that settle a minimum, and its search for lower states, in the DFT code, 2 runs (109 atoms): 49 to 66 s each on one H100.", "PBEsol points that settle a saddle, and its search for lower states, in the DFT code, 3 runs (109 atoms): 59 to 107 s each on one H100.", "HSE06+D3(BJ) single point of a clean slab, with the search for lower states, in the DFT code (108 atoms): 49 s on one H200.", "HSE06+D3(BJ) states of a free atom in the DFT code (1 atoms): 553 s on 8 vCPUs (Intel Xeon).", "HSE06+D3(BJ) single point of a clean slab, for its band edges, in the DFT code (108 atoms): 12 s on one H200.", "HSE06+D3(BJ) single points, with the search for lower states, in the DFT code (109 atoms): 369 s on one H100."]}